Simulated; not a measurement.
{"formula": "Ag2FeSnS4", "space_group": "I-42m", "property": "Raman spectrum", "method": {"name": "harmonic modes at Γ, from force constants by displacements in r²SCAN", "program": "The DFT code, with our own scripts for the modes and their symmetries", "known_error": "In our tests on 11 magnets with a gap, ten of them with a U, half of 62 measured Raman lines were met within 1.2%, and nine in ten within 3.8%."}, "notes": ["Only a few kinds of bond are examined in naming a mode's motion, so it may also stretch others.", "The magnetic order has less symmetry than the atoms, and the modes are averaged over its domains, so any splitting that it causes is left out.", "Scattering by magnons is left out.", "The values leave out spin–orbit coupling.", "The remaining notes are on the crystal's structure and ground state.", "r²SCAN can choose the wrong magnetic order, or give one to a crystal that really has none."], "caution": "The crystal's structure or ground state is in some doubt; see the notes after the results.", "values": {"lines_allowed_by_symmetry": 14, "strongest_line_cm-1": null, "strongest_line_percent_of_area": null, "strongest_line_efficiency_1e-9_per_cm_per_sr": null, "total_efficiency_1e-9_per_cm_per_sr": null, "lines": [{"frequency_cm-1": 53, "symmetry": "E", "kinetic_energy_and_motion": "Ag 49%, Sn 26%"}, {"frequency_cm-1": 56, "symmetry": "B1", "kinetic_energy_and_motion": "Ag 91%"}, {"frequency_cm-1": 56, "symmetry": "E", "kinetic_energy_and_motion": "Ag 88%"}, {"frequency_cm-1": 85, "symmetry": "B2", "kinetic_energy_and_motion": "Sn 46%, Fe 32%, S 20%"}, {"frequency_cm-1": 135, "symmetry": "B2", "kinetic_energy_and_motion": "Ag 55%, Fe 21%, S 15%"}, {"frequency_cm-1": 159, "symmetry": "E", "kinetic_energy_and_motion": "Fe 41%, Sn 27%, S 21%"}, {"frequency_cm-1": 199, "symmetry": "E", "kinetic_energy_and_motion": "S 85%"}, {"frequency_cm-1": 269, "symmetry": "B1", "kinetic_energy_and_motion": "S 91%"}, {"frequency_cm-1": 275, "symmetry": "A1", "kinetic_energy_and_motion": "S 100%; stretches Fe–S"}, {"frequency_cm-1": 284, "symmetry": "E", "kinetic_energy_and_motion": "S 71%, Fe 27%; stretches Fe–S"}, {"frequency_cm-1": 299, "symmetry": "A1", "kinetic_energy_and_motion": "S 100%; stretches Sn–S"}, {"frequency_cm-1": 301, "symmetry": "B2", "kinetic_energy_and_motion": "S 64%, Fe 35%; stretches Fe–S"}, {"frequency_cm-1": 315, "symmetry": "E", "kinetic_energy_and_motion": "S 79%, Sn 19%; stretches Sn–S"}, {"frequency_cm-1": 318, "symmetry": "B2", "kinetic_energy_and_motion": "S 77%, Sn 22%; stretches Sn–S"}], "optical_modes_by_where_symmetry_allows_them": {"Raman": "2A1 + 2B1", "Raman and infrared": "4B2 + 6E", "neither Raman nor infrared": "A2"}}, "structure": {"cell": {"a": 5.542, "c": 11.906}, "sites": [["Ag", "4d", 0, 0.5, 0.25], ["Fe", "2a", 0, 0, 0], ["Sn", "2b", 0, 0, 0.5], ["S", "8i", 0.2407, 0.2407, 0.1139]], "relaxed_in": "r²SCAN", "starting_structure": "a calculated one from the Materials Project"}, "ground_state": {"method": "r²SCAN", "program": "dft", "energy_above_hull_meV_per_atom": 26, "magnetic_order": "antiferromagnetic"}, "notes_on_the_results": {"notes": ["The lines' areas aren't calculated. The DFT code gives a magnet's only in a GGA, and in PBEsol without a U this one has no gap, or almost none.", "A separate calculation of its harmonic spectrum, by frozen waves, found no imaginary mode at its own wavevectors.", "The remaining notes are on the crystal's structure and ground state.", "Without a U, the gap in r²SCAN of a compound with moments on an open d shell can be several times too narrow."]}, "run_times": {"this_property": ["r²SCAN finite-difference Γ-point phonons with their ground state, 2 runs (16 atoms, spin-polarised): 48 min (120 k-points) and 2.3 h (480 k-points) on 16 vCPUs (AMD EPYC).", "PBEsol single point (16 atoms, 30 k-points, spin-polarised): 10 s on 4 vCPUs (AMD EPYC).", "Together these used 49 vCPU-hours."]}}